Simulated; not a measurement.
{"formula": "Y2Co12P7", "space_group": "P-6", "property": "surface energy and work function", "of": {"face": "(1 1 -2 0)", "terminations": ["Y (out of Y2P), with CoP at 0.84 Å beneath it as cut", "Co, with YP (out of Y2P) at 0.16 Å, Co at 0.28 Å and P at 0.96 Å beneath it as cut"]}, "method": {"name": "r²SCAN on a slab", "program": "dft"}, "notes": ["The cut isn't flat, but goes round some atoms.", "The cut breaks 19.6 Co–Co (2.56 to 2.84 Å), 19.6 Y–Co (2.93 to 3.16 Å), 17.8 Co–P (2.11 to 2.57 Å) and 7.1 Y–P (2.81 to 2.84 Å) bonds per nm², for the two new faces together.", "The slab's two sides differ, so its energy and stress are their means, and any pair of numbers is in the order of the terminations.", "The slab is bare and stoichiometric. A learned potential (PET-OMat) chose its cut and starting positions, from which r²SCAN relaxed it, with its middle held.", "The remaining notes are on the crystal's structure and ground state.", "r²SCAN can give a metal moments that are too large, or that the real one lacks, and can choose the wrong order."], "caution": "Some of these results are doubtful; see the notes after them.", "values": {"mean_surface_energy_J_per_m2": null, "work_function_eV": null}, "structure": {"cell": {"a": 8.904, "c": 3.633}, "sites": [["Y", "1a", 0, 0, 0], ["Y", "1d", "1/3", "2/3", 0.5], ["Co", "3j", 0.0943, 0.393, 0], ["Co", "3j", 0.3933, 0.2144, 0], ["Co", "3k", 0.05, 0.7652, 0.5], ["Co", "3k", 0.5474, 0.1214, 0.5], ["P", "1e", "2/3", "1/3", 0], ["P", "3j", 0.0779, 0.6346, 0], ["P", "3k", 0.2632, 0.0421, 0.5]], "relaxed_in": "r²SCAN", "starting_structure": "a calculated one from the Materials Cloud three-dimensional crystals database, as copied in the data set Massive Atomic Diversity", "slab": {"atoms": 63, "thickness_A": 13.4, "surface_cell": {"a": 3.63, "b": 15.42, "gamma": 90.0}}}, "ground_state": {"method": "r²SCAN", "program": "dft", "energy_above_hull_meV_per_atom": 0, "magnetic_order": "ferromagnetic"}, "notes_on_the_results": {"notes": ["The slab, or the cell that it's set against, may not have kept the crystal's state of spins and orbitals. So its figures are unreliable, and none is given as a value."], "on_the_method": {"known_error": "None applies, since it gives no value."}}, "run_times": {"this_property": ["The learned potential PET-OMat, first guess at the structure, which DFT may not use (21 atoms): 8 s on 4 vCPUs (AMD EPYC).", "The learned potential PET-OMat, screening and relaxations of candidate slabs, 5 runs: from 43 s (at most 96 atoms, 1 face) to 2.5 min (at most 96 atoms, 8 faces) on 16 vCPUs, summing to 8.8 min.", "r²SCAN relaxation in a fixed cell, 4 runs (spin-polarised, cell with vacuum): from 3.7 min (42 atoms, 50 k-points, 6 steps) to 7.0 min (63 atoms, 30 k-points, 6 steps) on 16 vCPUs (AMD EPYC), summing to 21 min.", "r²SCAN single point, 7 runs (spin-polarised): from 59 s (21 atoms, 882 k-points) to 8.1 min (63 atoms, 60 k-points, cell with vacuum) on 16 vCPUs (AMD EPYC), summing to 29 min.", "Together these used 16 vCPU-hours.", "These runs were for 4 cuts of its faces together."]}}